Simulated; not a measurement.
{"formula": "SbP2O6", "space_group": "Cmcm", "property": "electric field gradients and quadrupole couplings", "method": {"name": "r²SCAN", "program": "dft", "known_error": "In our tests on 74 crystals, 83 quadrupole couplings of various elements lay typically 10% from the measured ones, and within 25% four times in five, though small ones can be far off."}, "notes": ["The gradients are for atoms at rest. Vzz is the tensor's principal value of largest size. A coupling is the size of eQVzz/h, for the isotope's tabulated quadrupole moment Q (Stone, IAEA, INDC(NDS)-0833, 2021). A site's number counts its element's sites in the structure's order.", "Spin–orbit coupling is left out, which can move the gradients at and beside Sb. In our tests it moved some heavy elements' by next to nothing, and Bi's in Bi₂Se₃ by over half."], "caution": "Some of these results are doubtful; see the notes after them.", "structure": {"cell": {"a": 11.105, "b": 8.945, "c": 5.031}, "sites": [["Sb", "4c", 0, 0.0867, 0.25], ["P", "8g", 0.1978, 0.413, 0.25], ["O", "8e", 0.3587, 0, 0], ["O", "8g", 0.1446, 0.2597, 0.25], ["O", "8g", 0.1689, 0.9242, 0.25]], "relaxed_in": "r²SCAN", "starting_structure": "a calculated one from the Alexandria database"}, "values": {"sites": {"Sb": {"Vzz_1e21_V_per_m2": -65.6, "asymmetry": 0.24, "Vzz_axis": "along c", "isotope": "121Sb", "quadrupole_coupling_size_MHz": 862, "highest_NQR_line_MHz": 256}, "P": {"Vzz_1e21_V_per_m2": -7.05, "asymmetry": 0.26}, "O1": {"Vzz_1e21_V_per_m2": 14.3, "asymmetry": 0.3, "isotope": "17O", "quadrupole_coupling_size_MHz": 8.87, "highest_NQR_line_MHz": 2.62}, "O2": {"Vzz_1e21_V_per_m2": 10.9, "asymmetry": 0.19, "isotope": "17O", "quadrupole_coupling_size_MHz": 6.74, "highest_NQR_line_MHz": 2.01}, "O3": {"Vzz_1e21_V_per_m2": 9.77, "asymmetry": 0.16, "isotope": "17O", "quadrupole_coupling_size_MHz": 6.04, "highest_NQR_line_MHz": 1.8}}}, "ground_state": {"method": "r²SCAN", "program": "dft", "energy_above_hull_meV_per_atom": 95, "magnetic_order": "none"}, "notes_on_the_results": {"notes": ["By Löwdin's projections, Sb's p orbital along the axis of Vzz holds 0.98 electrons, and the two across it 0.49 each on average. These counts move charge from anions to cations, so they compare only between sites with like neighbours, and to about 0.03 electron. In our tests such counts followed large changes of a gradient, but not always those of about 10%.", "At P, O1, O2 and O3, a coarser mesh of k-points may change the gradient by up to a quarter, or by 0.04 × 10²¹ V/m² where it is small.", "The remaining notes are on the crystal's structure and ground state.", "The ground state's bands, in r²SCAN, touch or overlap only slightly, and that functional can close a real gap."]}, "run_times": {"this_property": ["r²SCAN single point with electric field gradients, 2 runs (18 atoms): 8 s (336 k-points) and 15 s (792 k-points) on 16 vCPUs (AMD EPYC).", "r²SCAN single point (18 atoms, 336 k-points): 13 s on 16 vCPUs (AMD EPYC).", "Together these used 9.6 vCPU-minutes."]}}